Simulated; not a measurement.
{"formula": "Ag3AuO2", "space_group": "R-3m", "property": "Mössbauer parameters", "of": {"nucleus": "197Au"}, "method": {"name": "r²SCAN", "program": "our DFT code", "known_error": "Those of linear gold(I) were 11 to 38% too small, and those of square-planar gold(III) up to 1.9 mm/s off, most of all where the measured one is near zero."}, "notes": ["Spin–orbit coupling is left out, which can move the gradients at and beside Au. In our tests it moved some heavy elements' by next to nothing, and Bi's in Bi₂Se₃ by over half.", "The line was fitted to shifts from −1.47 to +2.45 mm/s, so one outside that range may be further off.", "The remaining notes are on the crystal's structure and ground state.", "r²SCAN puts Cu's and Ag's filled d levels too high, so such a compound's gap is typically 0.8 to 1.5 eV too narrow, and can close."], "values": {"sites": {"Au": {"isomer_shift_mm_per_s": null, "quadrupole_splitting_mm_per_s": -3.75, "Vzz_1e21_V_per_m2": -35.4, "asymmetry": 0, "Vzz_axis": "along c (towards a neighbouring O)"}}}, "structure": {"cell": {"a": 7.059, "c": 7.408}, "sites": [["Ag", "9d", 0.5, 0, 0.5], ["Au", "3b", 0, 0, 0.5], ["O", "6c", 0, 0, 0.2296]], "relaxed_in": "r²SCAN", "starting_structure": "a calculated one, made by putting other elements into a structure from the Materials Project or the Crystallography Open Database and relaxing it with the learned potential PET-OMat"}, "ground_state": {"method": "r²SCAN", "program": "our DFT code", "energy_above_hull_meV_per_atom": 21, "magnetic_order": "none"}, "repeats": [{"of": "a Mössbauer calculation", "report": ["Where the record gives no value, any figure that this repeat has for it isn't a value either.", "Mössbauer parameters of ¹⁹⁷Au, by VASP in r²SCAN, for the crystal at rest and without moments. Every atom is held where it was in our DFT code's calculation of the quadrupole splitting.", "Au: quadrupole splitting −5.42 mm/s, from Vzz = −51.1 along c (towards a neighbouring O) and η = 0.", "The isomer shift isn't repeated, since VASP gives no density at a nucleus.", "Vzz is in 10²¹ V/m², and the splitting is for Q = +547 mb.", "Spin–orbit coupling is left out, which can move the gradients at and beside Au.", "The number of sites follows from the structure, which the repeat holds, so it isn't checked.", "In our repeats of about 150 crystals, VASP's gradients of over 10²¹ V/m² at Os to Hg differed in size from those of our DFT code by a median 19%, and were the larger four times in five."]}], "notes_on_the_results": {"notes": ["The parameters are for atoms at rest. Velocities are for the γ ray of 77.3 keV. The splitting has the sign of eQVzz, for the ground level's tabulated quadrupole moment Q of +547 mb (Stone, IAEA, INDC(NDS)-0833, 2021).", "At Au the isomer shift comes out as +2.49 mm/s.", "By Löwdin's projections in our DFT code, Au's d orbitals hold 9.49 electrons, and dxy + dx²−y² − (dxz + dyz)/2 − dz² is +0.46, with z along the axis of Vzz. These counts move charge from anions to cations, so they compare only between sites with like neighbours, and to about 0.03 electron. A positive imbalance makes Vzz more positive, but uneven p orbitals, which aren't counted, often outweigh it.", "The isomer shift is against a source in Pt, from the density at the nucleus by a straight line that is fitted to the measured shifts of 12 sites. It misses those by nearly a fifth of their range, so the shift isn't given as a value."]}, "run_times": {"this_property": ["Our DFT code, r²SCAN single point with electric field gradients (6 atoms, 500 k-points): 4 s on 4 vCPUs (AMD EPYC).", "Our DFT code, r²SCAN single point (6 atoms, 500 k-points): 8 s on 4 vCPUs (AMD EPYC).", "Together these used 48 vCPU-seconds."]}}